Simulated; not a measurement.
{"formula": "Sr2PtSi3", "space_group": "Fmmm", "property": "orbital make-up of the electronic states", "method": {"name": "r²SCAN, with Löwdin's projections of the states", "program": "our DFT code", "known_error": "In our tests on 61 crystals, our DFT code and VASP agreed within 0.05 eV on a centre and 1 point on a share nine times in ten, but another choice of orbitals often changes a share by 10 to 60% of itself, and typically moves a centre by 0.1 eV, or by 0.3 for an early metal's d and 0.7 for a metal's p."}, "notes": ["Our DFT code projects the states on free atoms' orbitals, made orthogonal by Löwdin's method, and our own script averages over energy, so counts and shares are approximate.", "A shell's centre is the mean energy of the middle 80% of its filled states, over all its element's atoms, and its marks are the means around their 10% and 90% points. Its count includes its share of the bonds, so a formally empty shell has one too.", "Energies are from the Fermi level, and states are counted down to −12 eV, or −17 for Si 3p. A shell may have gaps between its marks, so its centre is a mean and needn't be a level. Weight in a distant band can pull a mark far out, and the centre too.", "Densities of states are of both spins, and are converged to about 5%, except beside narrow peaks and in dips. Those at the Fermi level are averaged over about 0.1 eV, so beside a steep edge they take in its tail.", "The rest of the states lies in shells that aren't named, such as most elements' outer s, or in no orbital, as between the atoms. Most metals' empty p shells aren't projected on, so their neighbours' counts and shares take in part of that weight.", "The empty d shell of Sr is projected on for the shares, and not for the counts.", "The d shell of Sr is wide enough to take in part of the neighbours' states, so its weight at the Fermi level can be too high.", "These states are calculated without spin–orbit coupling, which would split Pt 5d."], "structure": {"cell": {"a": 8.276, "b": 9.339, "c": 14.334}, "sites": [["Sr", "8f", 0.25, 0.25, 0.25], ["Sr", "8h", 0, 0.2466, 0], ["Pt", "8i", 0, 0, 0.167], ["Si", "8i", 0, 0, 0.3328], ["Si", "16n", 0.2493, 0, 0.0839]], "relaxed_in": "r²SCAN", "starting_structure": "a calculated one from the Alexandria database"}, "values": {"filled_shells": {"Pt 5d": {"electrons_per_atom": 9.2, "centre_eV": -3.44, "lower_mark_eV": -5.0, "upper_mark_eV": -1.7}, "Si 3p": {"electrons_per_atom": 3.3, "centre_eV": -2.84, "lower_mark_eV": -6.6, "upper_mark_eV": -0.6}}, "states_at_the_fermi_level_per_eV_per_atom": 0.35, "mean_states_per_eV_per_atom_in_ranges_from_the_fermi_level": {"−1.5 to 0 eV": 0.54, "−0.3 to 0 eV": 0.39, "0 to 0.3 eV": 0.37, "0 to 1.5 eV": 0.29}, "shares_at_the_fermi_level_percent": {"Si 3p": 49, "Sr 4d": 30, "Pt 5d": 11, "the rest": 10}, "states_at_the_fermi_level_per_eV_per_atom_of_its_element": {"Sr 4d": 0.32, "Pt 5d": 0.24, "Si 3p": 0.35}}, "ground_state": {"method": "r²SCAN", "program": "our DFT code", "energy_above_hull_meV_per_atom": 0, "magnetic_order": "none"}, "notes_on_the_results": {"notes": ["Within 1.5 eV of the Fermi level the density of states, per eV and atom and averaged over about 0.1 eV, is highest (0.83) at −1.30 eV. It stays above half of that from −2.12 to −0.23 eV, which reaches beyond those 1.5 eV. Within 1.5 eV of the Fermi level it is lowest (0.13) at +0.60 eV."]}, "run_times": {"this_property": ["Our DFT code, r²SCAN single point with density of states, 2 runs (12 atoms, 6×6×6 k-mesh, 12×12×12 k-mesh for the density of states): 30 to 39 s each on 16 vCPUs (AMD EPYC).", "Of these, the runs added for the analysis of the shells (methods run: r²SCAN) used 10 vCPU-minutes.", "Of these, the runs added for the analysis of the Fermi level (methods run: r²SCAN) used 8.0 vCPU-minutes.", "A calculation may also rest on runs that weren't added for it."]}}